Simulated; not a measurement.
{"formula": "LaMg3Ge2", "space_group": "C2/m", "property": "Bader charges", "method": {"name": "r²SCAN, with Bader's analysis of the density", "program": "our DFT code", "known_error": "In our tests on over 100 crystals, our DFT code's and VASP's mean charges of an element differed by 0.01 e in the median, and by about 0.3 e at most, in perchlorates, where our DFT code's match a calculation with all the electrons."}, "notes": ["Sites are numbered by element in the order of the structure's list, and are given only where an element's atoms differ by 0.05 e or more.", "A Bader charge is not an oxidation state: in a salt it's usually smaller, and in an alloy it also counts how the atoms share the space.", "Our own script averages the atoms' charges, and gives any maximum of the density on a bond between two like atoms of a non-metal or metalloid to those atoms.", "Electrons between the atoms, as in an electride, count as an atom's unless the density has a maximum there."], "values": {"mean_charges_e": {"La": 1.38, "Mg": 1.32, "Ge": -2.68}, "charges_of_unlike_sites_e": {"Mg1": 1.36, "Mg2": 1.42, "Mg3": 1.19, "Ge1": -3.01, "Ge2": -2.34}, "mean_basin_volumes_Å3": {"La": 25.5, "Mg": 8.8, "Ge": 41.4}}, "structure": {"cell": {"a": 16.605, "b": 4.393, "c": 8.331, "beta": 117.43}, "sites": [["La", "4i", 0.1457, 0, 0.0623], ["Mg", "4i", 0.0492, 0, 0.3776], ["Mg", "4i", 0.3133, 0, 0.5511], ["Mg", "4i", 0.4015, 0, 0.3095], ["Ge", "4i", 0.204, 0, 0.7182], ["Ge", "4i", 0.4845, 0, 0.8362]], "relaxed_in": "r²SCAN", "starting_structure": "a calculated one from the Alexandria database"}, "ground_state": {"method": "r²SCAN", "program": "our DFT code", "energy_above_hull_meV_per_atom": 86, "magnetic_order": "none"}, "run_times": {"this_property": ["Our DFT code, r²SCAN single point with Bader charges (12 atoms, 384 k-points): 22 s on 16 vCPUs (AMD EPYC)."]}}